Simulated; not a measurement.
{"formula": "Sr8PdIn2", "space_group": "C2/m", "property": "magnetic ground state among collinear orders", "method": {"name": "r²SCAN", "program": "dft", "known_error": "On metals with no moment on V to Ni or in an f shell in our tests, it told rightly whether a magnet has a net moment or is an antiferromagnet in 4 of 7, gave moments to 7 of 18 that have no magnetic order, and made weak magnets' moments several times too large. Its competing phases and elements may have used any of our builds. Put on one zero, their energies agreed within 0.13 meV per atom in nine of ten, but about one magnetic run in fifty ended in another state."}, "notes": ["The moments are spins alone, and a site's is that within a sphere whose radius is about 0.4 of its atom's shortest bond.", "A label such as Sr1 counts that element's sites, in the structure's order.", "The polarisation is averaged over about 0.1 eV."], "caution": "Some of these results are doubtful; see the notes after them.", "structure": {"cell": {"a": 20.175, "b": 5.793, "c": 7.793, "beta": 108.74}, "sites": [["Sr", "4i", 0.0944, 0, 0.4195], ["Sr", "4i", 0.1548, 0, 0.9539], ["Sr", "4i", 0.2909, 0, 0.7014], ["Sr", "4i", 0.4746, 0, 0.205], ["Pd", "2a", 0, 0, 0], ["In", "4i", 0.3199, 0, 0.2948]], "relaxed_in": "r²SCAN", "starting_structure": "a calculated one from the Alexandria database"}, "values": {"magnetic_order": "ferromagnetic", "kind_of_order_is_decided_in_this_method": false, "net_moment_μB_per_formula_unit": 0.65, "magnetisation_T": 0.018, "site_moments_μB": {"Sr1": 0.03}, "spin_polarisation_at_fermi_level_percent": 21, "list_of_orders": [{"order": "parallel spins", "energy_meV_per_magnetic_atom": 0}, {"order": "no moments", "energy_meV_per_magnetic_atom": 14.0}]}, "ground_state": {"method": "r²SCAN", "program": "dft", "energy_above_hull_meV_per_atom": 57}, "notes_on_the_results": {"notes": ["By their coarse meshes of k-points, the list's energies can be several meV off.", "The magnetic order is undecided, since a rougher run with opposed spins, which are slight within the atomic spheres, ended near or below parallel spins and wasn't followed up. The values are for the lowest of the other states. DFT often gives a metal weak moments that the real one lacks, so this one's may not be real.", "No state is clearly lower than this one, of those found from eight collinear starts. The list's distances and energies, per magnetic atom, are from rougher runs with fewer k-points, on the structure relaxed from parallel spins. With the two compared states relaxed and with the full k-points, the best other state lies 9.1 meV per magnetic atom higher. Most of the moment lies outside the spheres of the atoms that count as magnetic, so these energies aren't couplings between those atoms' spins. One rougher run, whose opposed spins are slight within the atomic spheres, ended 0.2 meV per magnetic atom below parallel spins, and isn't counted among the other states. So parallel spins may lead by less or not at all. The atoms that count as magnetic here are 1/4 of the Sr."]}}